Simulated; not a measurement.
{"film": "amorphous In–Ga–Zn oxide (In:Ga:Zn = 1:4:1)", "defect": "one H in an oxygen vacancy", "method": "Plane-wave PAW DFT in VASP 6.6.1, with the potentials In_d, Ga_d_GW, Zn, O and H, at 450 eV, in a periodic amorphous cell of about 72 metal atoms, made self-consistent at the one k-point (¼, ¼, ¼). Each run begins with a rough one in PBEsol, which in a charged cell gives a BRMIX warning, as it starts from neutral atoms. Every run is a single point at a structure that r²SCAN relaxed in our DFT code, in a cell that a learned potential had quenched. A defect's structure is a minimum from a search about one site. It needn't be the lowest there, nor its charge the stable one. The cell has one defect for about 100 O, and a uniform background cancels any charge. Its O are matched to the perfect film's by the least movement, which also names any vacant site, and a distance from the defect is from the nearest of that site and its H. r²SCAN and LAK are meta-GGAs, and HSE06 is a screened hybrid. A shift is a core electron's binding energy, as XPS sees it, less its element's mean in the perfect cell. An initial-state shift has no hole, and is that of the depth of r²SCAN's 1s level, for the metals too. A shift with the hole comes from the cost in total energy of taking an electron from one atom's O 1s, In 3d, Ga 2p or Zn 2p shell and out of the cell, while the valence electrons relax, without spin, and the atoms and the other core electrons are held. That cost less the 1s level's depth is set against its mean over eight O, or two atoms of that metal, drawn at random from the perfect cell, and the difference is added to the initial-state shift. A defect's cell is aligned with the perfect one on the levels of the half of the atoms that lie furthest from the defect. The atoms described are any hydroxyl's O, the nearest metal to any H on metal and, where electrons are trapped, the nearby metal or pair of metals whose spheres gain most s electrons in r²SCAN. Beside an H, those must also match the metals that hold the electrons in our DFT code. If that leaves no O or no metal, the most changed one is added, which is that within 4 Å whose 1s level the defect moves most, up or down. In, Ga and Zn count as bonded to O within 2.65, 2.35 and 2.5 Å, and to H within 2.45, 2.2 and 2.25, and H to O within 1.3.", "film's_making": "The film is modelled by 8 cubic, periodic and stoichiometric cells of 174 atoms, with no surface and no hydrogen of their own. A learned potential cooled each from a melt, at 10 K/ps from 1,900 to 700 K, at no pressure. r²SCAN relaxed the cells to zero pressure, though a cube keeps a shear stress of about 1 GPa, and aged them: it put a vacancy (neutral, and +2) or a proton at each O, or a hydride beside each metal atom, relaxed, undid that and relaxed again, and kept any form that was over 0.04 eV lower with no O–O or metal–metal bond. A wider search can still find lower ones. A sputtered or ALD film isn't made so, and its structure may differ.", "known_errors": "An initial-state shift can have the wrong sign beside a defect: in our first 450 or so defects, r²SCAN's hole added 0.4 to 1.0 eV at a hydroxyl, and took 0.3 to 1.0 eV from a metal with trapped electrons, 0.2 ± 0.1 from a hydride's metal and 0.1 ± 0.2 from an O beside a vacancy. Beside a charged defect that was alone, with no free carriers, the shifts would be roughly 0.2 eV higher for each positive charge and lower for each negative one, which can be 100% of them, and that isn't added. The few drawn atoms leave the zero of the shifts with a hole unsure by about 0.04 eV, or 8% of a shift of 0.5 eV. In five defects' cells, a cutoff of 600 eV or four k-points moved r²SCAN's shifts by at most 0.01 eV, or 2% of their mean size. Between gases, such shifts were within about 5% of those of PySCF with all electrons, though each metal had only two or three gases. No larger cell was tried, and no second code has repeated a film.", "lab_check": "Against hydroxyls' measured O 1s shifts in eight crystalline hydroxides and oxyhydroxides, r²SCAN's were 14% (0.16 eV) off on average, mostly too small, which passes our bar of 25%. LAK's and HSE06's were 12% off. In amorphous InGaZnO₄, ZnGa₂O₄ and ZnAl₂O₄, seven separations of O 1s from a metal's line, less the same in that metal's own oxide, were 92% (0.23 eV) off in r²SCAN, which misses that bar, though the sources themselves scatter by 0.1 to 0.3 eV. The shifts of metal–metal bonds in GaSe and InSe had the right sign and were 33% too small, but are too few for a test. No shift at a vacancy or a hydride was checked.", "series": "XPS shifts: single H atoms in oxygen vacancies in amorphous In–Ga–Zn oxide (In:Ga:Zn = 1:4:1)", "cell": {"name": "cell 3, site 134", "atoms_with_no_defect": "In12 Ga48 Zn12 O102", "side_Å": 12.95, "film's_density_g/cm³": 5.53}, "charge": "+1", "hydrogen_is": "H on metal", "metals_about_the_vacant_site_in_the_perfect_film": "InGaZn", "atoms_within_4_Å_of_the_defect_or_described_below,_by_their_numbers_in_this_cell,_xyz_in_Å": "the vacant site: 0.34 -0.54 0.45; H 173: 0.00 0.00 0.00; Ga 22: 1.18 0.52 -1.10; Zn 64: -1.65 -0.10 0.81; O 146: 2.67 -0.50 -0.15; O 76: -0.93 -0.77 2.49; O 166: -0.24 0.96 -2.36; In 3: 2.40 -1.65 1.84; Ga 25: 0.11 0.64 2.92; O 141: 1.89 0.28 2.59; O 96: -2.25 -1.48 -0.71; O 132: -0.66 1.96 1.87; Ga 51: -1.61 -0.44 -2.29; O 73: 1.80 2.20 -0.47; O 77: -0.26 -1.80 -2.27; Zn 62: 0.32 3.04 0.54; Zn 63: -0.85 -2.65 2.44; Ga 27: -1.15 -3.02 -1.01; O 104: -2.70 1.05 -1.51; O 102: -1.08 -3.63 0.76; Ga 17: -1.53 2.30 -2.18; O 158: 1.07 -2.93 2.97; O 161: 2.51 0.44 -2.53; Zn 69: 3.48 1.30 0.38; O 149: -3.55 -0.13 1.20; O 143: -0.86 3.57 -1.07; O 123: 0.54 -4.02 -1.19", "atoms": [{"line": "O 1s of atom 76", "is": "the most changed O within 4 Å", "neighbours_(and_how_many_O_each_metal_has)": "Ga at 1.80 Å (4 O), Zn at 1.89 Å (4 O), Zn at 1.95 Å (3 O)", "from_the_defect_Å": 2.41, "in_the_perfect_film": "Ga at 1.87 Å (4 O), Ga at 1.92 Å (4 O), Zn at 2.00 Å (4 O), Zn at 2.33 Å (4 O)", "moved_from_there_Å": 0.59, "initial-state_shift_in_r²SCAN_eV": -0.39, "of_which_the_change_from_the_perfect_film_eV": -0.73, "shift_with_the_hole_eV": {"r²SCAN": -0.44, "LAK": -0.47, "HSE06": -0.48}}, {"line": "Ga 2p of atom 22", "is": "the nearest metal to an H on metal", "neighbours": "O at 1.90, 1.95, 1.95 and 2.04 Å; H at 1.70 Å; nearest metal Zn at 2.84 Å", "from_the_defect_Å": 1.7, "in_the_perfect_film": "O at 1.91, 1.92, 1.94, 2.00 and 2.04 Å; nearest metal Zn at 2.86 Å", "moved_from_there_Å": 0.22, "initial-state_shift_in_r²SCAN_eV": 0.18, "of_which_the_change_from_the_perfect_film_eV": 0.24, "shift_with_the_hole_eV": {"r²SCAN": -0.06, "LAK": -0.02, "HSE06": -0.05}}], "other_atoms_within_4_Å": {"columns": "the atom (and its neighbours), its distance from the defect in Å, its initial-state shift in r²SCAN, and the change in that from the perfect film, in eV", "rows": ["Zn 64 (3 O and 1 H, was 4 O) 1.84 0.33 -0.17", "O 146 (InGa2Zn) 2.41 0.24 0.28", "O 166 (Ga3) 2.56 -0.03 0.00", "In 3 (5 O, was 6 O) 2.72 0.56 0.27", "Ga 25 (4 O) 2.75 -0.31 -0.21", "O 141 (InGa2) 2.77 0.35 0.20", "O 96 (Ga3Zn) 2.79 0.10 0.26", "O 132 (GaZn2) 2.79 -0.05 0.03", "Ga 51 (5 O) 2.84 0.17 0.24", "O 73 (InGaZn2) 2.88 0.01 0.02", "O 77 (Ga3) 2.90 0.12 0.25", "Zn 62 (4 O) 3.10 0.06 0.04", "Zn 63 (4 O) 3.13 -0.34 -0.39", "Ga 27 (5 O) 3.23 0.04 0.12", "O 104 (Ga3) 3.27 0.31 0.24", "O 102 (InGaZn) 3.41 -0.27 0.00", "Ga 17 (4 O) 3.52 0.42 0.02", "O 158 (InGaZn) 3.54 0.10 0.12", "O 161 (Ga3) 3.59 0.14 0.17", "Zn 69 (4 O) 3.64 0.02 0.08", "O 149 (Ga2Zn2, was GaZn2) 3.75 -0.39 -0.01", "O 143 (Ga2Zn) 3.82 0.41 -0.01", "O 123 (InGa2Zn) 3.85 0.09 -0.01"]}, "initial-state_shifts_in_r²SCAN_of_the_cell's_101_O": {"mean_change_from_the_perfect_film_of_the_15_within_4_Å_eV": 0.05, "greatest_eV": {"here": 0.87, "at_the_same_sites_in_the_perfect_film": 0.74}, "number_over_+0.8_eV": {"here": 1, "at_the_same_sites_in_the_perfect_film": 0}}, "rough_addition_to_the_shifts_beside_the_defect_if_it_were_alone,_with_no_background_or_free_carriers,_as_a_point_charge_in_the_film's_calculated_static_permittivity_eV": 0.22, "mean_seconds_for_one_hole_on_16_vCPUs,_with_the_last_two_starting_from_r²SCAN's_orbitals": {"the start in PBEsol": 340, "r²SCAN": 476, "LAK": 466, "HSE06": 3175}, "run_times": ["r²SCAN ground state, with core levels and field gradients, in VASP, 2 runs (174 atoms): 761 to 978 s each on 16 vCPUs (AMD EPYC).", "single points with a core hole in r²SCAN, then LAK, then HSE06, in VASP, 2 runs (174 atoms): 4,407 to 4,510 s each on 16 vCPUs (AMD EPYC).", "LAK ground state, with core levels and field gradients, in VASP (174 atoms): 711 s on 16 vCPUs (Intel Xeon).", "HSE06 ground state, with core levels and field gradients, in VASP (174 atoms): 3,421 s on 16 vCPUs (AMD EPYC)."]}